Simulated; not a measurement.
{"material": "amorphous Zn₅₁Ga₄₉ oxide", "nominal_atomic_percent": {"Ga": 21.83, "O": 55.46, "Zn": 22.72}, "how_its_cells_were_made": "The learned potential PET-MAD-S 1.6 cooled 6 melts of about 101 atoms (starting temperature 2600 to 3300 K) at 58 to 72 K/ps, with its pressure corrected to DFT's, to 45% of their starting temperature, and then to 300 K in a few ps. VASP, in r²SCAN+rVV10 without spin, then relaxed each glass's atoms and volume at 0 K. Springs kept the hot anions from pairing. So fast a quench leaves more disorder than a real glass has, and the composition may really crystallise or unmix.", "cell": "Number 3 of 6. One cell's values scatter about the glass's.", "atoms_in_the_cell": {"Ga": 22, "O": 56, "Zn": 23}, "structure": {"method": "A learned potential's quench, last relaxed in r²SCAN+rVV10 by our DFT code.", "cubic_cell_side_angstrom": 10.64, "positions_angstrom": {"Ga": [[0.98, 2.16, 0.05], [7.99, 9.75, 9.98], [1.33, 5.09, 6.52], [2.7, 9.49, 8.85], [2.07, 6.94, 0.05], [3.63, 3.93, 0.25], [0.63, 9.74, 0.02], [5.22, 6.15, 5.23], [1.67, 2.88, 3.63], [2.69, 8.51, 2.34], [6.92, 3.17, 5.89], [7.14, 1.96, 8.98], [3.71, 3.65, 5.71], [6.94, 1.25, 1.49], [8.52, 2.84, 3.61], [8.41, 7.52, 5.83], [3.82, 0.83, 3.12], [5.12, 6.18, 1.95], [5.1, 0.63, 7.42], [5.4, 9.36, 5.01], [9.56, 7.02, 0.13], [2.39, 8.03, 5.47]], "O": [[2.61, 10.43, 10.39], [2.88, 4.56, 7.39], [1.16, 2.05, 8.84], [1.44, 6.92, 6.61], [5.09, 1.5, 1.83], [10.47, 3.65, 0.21], [10.58, 4.46, 7.6], [1.39, 3.57, 5.42], [10.41, 2.57, 3.34], [2.99, 7.72, 9.27], [8.49, 0.52, 8.82], [9.17, 6.98, 7.4], [1.96, 1.03, 3.28], [3.37, 6.83, 1.73], [3.49, 5.43, 4.95], [8.67, 3.56, 5.4], [1.36, 8.37, 1.07], [3.73, 1.99, 6.74], [1.64, 4.38, 2.54], [1.76, 7.66, 3.73], [5.48, 4.34, 6.22], [6.71, 1.65, 6.95], [9.98, 6.46, 1.8], [6.65, 6.99, 6.07], [6.29, 7.28, 1.16], [4.01, 9.7, 2.3], [4.92, 4.45, 1.41], [8.22, 1.11, 2.82], [4.23, 7.91, 5.3], [6.98, 10.21, 0.79], [6.12, 9.78, 6.68], [7.14, 8.45, 9.11], [5.54, 0.92, 9.21], [4.39, 0.22, 4.76], [8.7, 9.36, 5.68], [2.47, 5.19, 10.19], [2.71, 2.4, 0.65], [9.98, 1.01, 6.42], [7.51, 3.72, 8.25], [5.97, 5.83, 3.55], [8.36, 5.76, 10.08], [0.74, 9.52, 8.72], [4.44, 3.41, 9.32], [6.63, 2.81, 4.09], [9.5, 8.87, 0.02], [5.4, 6.32, 8.58], [8.44, 4.24, 2.34], [10.13, 9.69, 3.36], [1.6, 9.65, 5.77], [0.41, 6.66, 9.69], [6.55, 9.08, 3.64], [0.05, 0.71, 0.66], [3.65, 10.08, 7.48], [3.64, 2.85, 3.98], [9.11, 6.84, 4.31], [7.39, 2.42, 0.14]], "Zn": [[0.62, 4.67, 9.41], [0.18, 7.74, 7.98], [2.81, 0.44, 5.91], [5.25, 3.35, 2.96], [6.65, 6.82, 9.99], [10.4, 7.77, 3.16], [6.05, 8.03, 7.62], [8.75, 5.22, 8.07], [8.01, 0.09, 6.84], [5.84, 9.05, 1.83], [10.55, 0.68, 8.22], [3.5, 6.03, 8.47], [10.61, 0.77, 2.61], [2.51, 5.79, 3.36], [10.49, 10.13, 5.28], [7.92, 5.89, 3.21], [8.4, 4.01, 0.35], [5.69, 4.43, 8.26], [8.22, 9.93, 3.67], [2.88, 2.74, 8.34], [10.28, 2.9, 6.21], [4.14, 1.01, 0.01], [10.45, 4.53, 2.06]]}}, "density": {"method": "The volume that VASP's r²SCAN+rVV10 gave after the learned potential's quench.", "known_error": "It was 4% from the measured density (root mean square) in 45 oxide glasses and dense films.", "g_per_cm3": 5.42}, "thermal_conductivity": {"method": "Calculated by the harmonic theory of Allen and Feldman, in r²SCAN+rVV10 without spin, by our plane-wave PAW DFT code. That relaxed the cell's atoms again at its volume, to 0.003 eV/Å, and found its force constants by perturbation theory, at 500 eV and Γ. They were interpolated to 4×4×4 wavevectors, with the long-ranged forces of the Born charges. A mode's diffusivity sums its couplings to the others by the heat flux, and we gave that sum's delta function a Gaussian's standard deviation of 0.99 meV, which is four spacings of the lower half of the modes. The modes have Bose–Einstein statistics, and the structure is frozen at every temperature. Anharmonicity, the long free paths of sound waves, any electrons' heat and a film's interfaces are left out.", "known_error": "It usually reads low, and it failed its check on films. For about 55 bulk oxide glasses at room temperature, it gave a median 0.8 of the measured value, and 0.65 to 1.1 for eight in ten. About a quarter of those were measured as diffusivities, which we multiplied by our own heat capacities. For 19 oxide and nitride films the median was 0.8 too, but that range was 0.5 to 1.6, and it predicted the changes between one laboratory's films no better than assuming none. In–Zn and In–Ga–Zn oxides read 0.45 to 0.75, and no oxide of Hf or Zr could be checked. Other temperatures are nearly unchecked, and the cold values can be much lower still, as Si₃N₄'s was at 100 K.", "at_300_k_w_per_m_k": 0.84, "along_x_y_and_z_at_300_k_w_per_m_k": [0.83, 0.913, 0.775], "by_temperature_w_per_m_k": {"100 K": 0.494, "150 K": 0.639, "200 K": 0.732, "250 K": 0.796, "300 K": 0.84, "400 K": 0.893, "500 K": 0.922, "600 K": 0.939}}, "dielectric_response": {"method": "Perturbation theory in r²SCAN+rVV10 by our DFT code, on a shifted 2×2×2 mesh, with the ions' part from the harmonic modes at Γ. One soft mode can dominate that part in a cell.", "known_error": "These weren't themselves checked against measurements. In 356 oxide cells both constants were a median 2% above those of a method in VASP, whose static constant erred by about 25% against measured oxides. That one was 1.6 to 1.8 times too high for five of nine films with much La or Zr, and only 0.4 to 0.6 of the four highest measured constants, those of Nb₂O₅, SrTa₂O₆, LaLuO₃ and a bismuth borate.", "electronic_dielectric_constant": 3.84, "static_dielectric_constant": 13.0, "mean_born_charges_e": {"Ga": 2.9, "O": -2.01, "Zn": 2.11}}, "run_times": ["r²SCAN+rVV10 relaxation, perturbation theory with a field and Allen–Feldman sums in our DFT code (101 atoms): 578 s on 16 vCPUs (AMD EPYC)."]}